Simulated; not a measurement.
{"formula": "GaSbO4", "space_group": "I4_1md", "property": "Mössbauer parameters", "of": {"nucleus": "121Sb"}, "method": {"name": "r²SCAN", "program": "dft", "known_error": "In our tests its isomer shifts missed 16 measured ones by 0.5 mm/s on average, and its quadrupole couplings missed 83 measured ones of various elements, three of them Sb's, by 10% in the median."}, "notes": ["The parameters are for atoms at rest. Velocities are for the γ ray of 37.13 keV. The coupling is eQVzz, for the ground level's tabulated quadrupole moment Q of −543 mb (Stone, IAEA, INDC(NDS)-0833, 2021).", "The isomer shift is against InSb, from the density at the nucleus by a straight line that is fitted to the measured shifts of 16 sites. In our tests that line put InSb itself at +0.47 mm/s, and not at zero. How well it ranks similar crystals hasn't been tested.", "Spin–orbit coupling is left out, which can move the gradients at and beside Sb. In our tests it moved some heavy elements' by next to nothing, and Bi's in Bi₂Se₃ by over half.", "Where the asymmetry is near 1, the signs and Vzz's axis say little.", "The remaining notes are on the crystal's structure and ground state.", "The gap in r²SCAN is typically 20 to 30% too narrow, by our tests."], "values": {"sites": {"Sb": {"isomer_shift_mm_per_s": 8.35, "quadrupole_coupling_mm_per_s": -2.95, "Vzz_1e21_V_per_m2": 6.73, "asymmetry": 0.81, "Vzz_axis": "at right angles to c (towards a neighbouring O)"}}}, "structure": {"cell": {"a": 6.509, "c": 6.091}, "sites": [["Ga", "4a", 0, 0, 0], ["Sb", "4a", 0, 0, 0.4858], ["O", "8b", 0, 0.1917, 0.7418], ["O", "8b", 0, 0.1976, 0.2445]], "relaxed_in": "r²SCAN", "starting_structure": "a calculated one from the Open Quantum Materials Database"}, "ground_state": {"method": "r²SCAN", "program": "dft", "energy_above_hull_meV_per_atom": 0, "magnetic_order": "none"}, "notes_on_the_results": {"notes": ["By Löwdin's projections, Sb's valence shell holds 0.97 s and 1.72 p electrons, of which the p orbital along the axis of Vzz holds 0.58 electrons, and the two across it 0.57 each on average. These counts move charge from anions to cations, so they compare only between sites with like neighbours, and to about 0.03 electron. In our tests an imbalance of under 0.2 electron followed the gradient poorly. In a few test crystals an s electron was worth about −19 mm/s of shift, and a p electron +1."]}, "run_times": {"this_property": ["r²SCAN single point with electric field gradients (12 atoms, 7×7×7 k-mesh): 10 s on 4 vCPUs (AMD EPYC).", "r²SCAN single point (12 atoms, 7×7×7 k-mesh): 14 s on 4 vCPUs (AMD EPYC).", "Together these used 96 vCPU-seconds."]}}